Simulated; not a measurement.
{"title": "SiH₄(g) → SiH₃* + H*, at two bonded surface atoms (bare In and bare Sb) on InSb(110)", "sort": "dissociative adsorption", "process": "epitaxy on InSb from the vapour, or its doping, pretreatment or contamination", "equation": "SiH₄(g) → SiH₃* + H*", "surface": "InSb(110): unreconstructed, and the face of cleavage rather than the usual one of growth. It is clean. The site is two bonded surface atoms (In and Sb), which are bare. In the equation, * marks a group on the surface.", "molecules": ["silane"], "series": [{"series": "dissociative adsorption, as the crystal changes (reaction: SiH₄(g) → SiH₃* + H*; face: (110); cover of the other sites: none; site: two bonded surface atoms)", "what_changes": "the crystal", "here": "InSb, at two bonded surface atoms (bare In and bare Sb)"}, {"series": "dissociative adsorption, as the reaction changes (crystal: InSb; face: (110); cover of the other sites: none; at two bonded surface atoms (bare In and bare Sb))", "what_changes": "the reaction", "here": "SiH₄(g) → SiH₃* + H*"}], "method": {"slab": "The slab has 5 atomic layers, and was built at the bulk's r²SCAN+rVV10 lattice constants. Its lowest layer is held, as is the underside's ending of H. The top's reconstruction and cover were chosen, and weren't tested against others. For this record DFT relaxed all but the 24 held atoms of the slab's 72 (In₃₀Sb₃₀H₁₂), in a periodic cell of 13.83 by 13.04 Å at 90° (1.80 nm²) that is 30 Å high.", "dft": "Plane-wave PAW DFT in our DFT code, with a cutoff of 510 eV (around which the plane waves fade out), a 2×2 mesh of k-points shifted from Γ by 0.5 and 0.5 of a step, Gaussian smearing of 0.02 eV and a dipole correction. Each gas is one molecule in a box, at the same cutoff. Structures were converged on r²SCAN+rVV10's own forces, to 0.03 eV/Å unless a doubt says otherwise, by our optimiser, in which a learned potential only chooses the next point. Each energy is then a single point with a search for lower electronic states, magnetic ones included. The values in HSE06-D3(BJ), rev-vdW-DF2, RPBE and ωB97M-V are such single points on r²SCAN+rVV10's structures, and not those methods' own minima or saddles. RPBE has no dispersion term, so can put a state that dispersion binds, as it does a large adsorbed molecule, far too high.", "search": "Paths were searched with the potential PET-MAD (PET-MAD-S 1.6, learned from r²SCAN without spin), with D3(BJ) added. From 2 choices of reacting atoms it relaxed 103 poses with the bonds half made, tried to climb from 17 of them to saddles, and drove the bonds from 10 other starts, and found 17 paths, repeats included. The choices were of these sorts: SiH₃ goes to the In atom and H to the Sb atom; SiH₃ goes to the Sb atom and H to the In atom. 3 of the lowest paths were then tried in DFT. The record gives one that runs downhill from the gas if there is one, and otherwise the lowest, preferring those without side reactions. Each saddle has a negative curvature in DFT, and was followed down on both sides. A lower path, or another reaction altogether, may exist. Any barrier between the gas and the path's start wasn't searched for in DFT.", "zero_point_terms": "They are harmonic, from the vibrations of 11 atoms at and around the reacting bonds, with all the others held. Each is for r²SCAN+rVV10's own states, and needn't suit a method whose value is between others.", "warnings": "The optimiser's points go through the program's interface for dynamics, which can warn of a trajectory's energy whenever the search jumps to an unrelated structure. A real change of electronic state at a given structure shows against its single point, and is then listed as a doubt."}, "known_errors": ["This sort of step missed our check against measurements. Against 3 measured activation energies of hydrides' and HCl's sticking on Si(001) and Ge(001), with zero-point terms added and the lowest of our mechanisms for each, r²SCAN+rVV10 was off by 0.33 eV on average (98% of their mean size), and too low in each. On the same structures the error was 0.26 eV (77%) in HSE06-D3(BJ), 0.21 eV (62%) in rev-vdW-DF2, 0.19 eV (57%) in RPBE. An apparent activation energy of sticking is only a rough measure of the saddle's energy from the gas.", "In 94 random steps of this kind, a second search with two to four times the tries found a path more than 0.1 eV lower, or one with no barrier, in 6, where barriers averaged 1.0 eV. Six slower ones hadn't ended, and neither search can find a mechanism that wasn't among its routes.", "On our structures, mostly of non-metals, VASP's single points repeated 133 of r²SCAN+rVV10's barriers to 0.008 eV on average (1% of their mean size), and 159 reaction energies to 0.012 eV (1%). A finer k-mesh moved such values by under 0.01 eV on average (under 1%), and by 0.17 eV at most.", "Energies are electronic ones, extrapolated to no smearing, with no zero-point, thermal or entropy terms and no spin–orbit coupling. They hold for this slab and coverage, and the slab's size wasn't varied for this case."], "reacting_bonds": {"site_and_mechanism": "SiH₃ goes to the Sb atom and H to the In atom", "bonds_to_form": ["Si73–Sb4", "H74–In8"], "bonds_to_break": ["Si73–H74"]}, "outcome": "One saddle was found on the path.", "values": [{"quantity": "barrier", "definition": "The energy of the saddle less that of the path's start.", "eV": {"r²SCAN+rVV10": 1.3, "HSE06-D3(BJ)": 1.31, "rev-vdW-DF2": 1.32, "RPBE": 1.44, "ωB97M-V": 1.57}, "agreement": "The slab's 4 methods with dispersion span 0.27 eV, or 21% of r²SCAN+rVV10's value.", "zero_point_term_to_add_eV": {"r²SCAN+rVV10": -0.05}}, {"quantity": "saddle's energy from the gas", "definition": "The energy of the saddle less that of the reactants apart. It's negative where the saddle lies below the gas's level.", "eV": {"r²SCAN+rVV10": 1.0, "HSE06-D3(BJ)": 0.9, "rev-vdW-DF2": 1.06, "RPBE": 1.55, "ωB97M-V": 1.22}, "agreement": "The slab's 4 methods with dispersion agree on the sign, and span 0.32 eV, or 32% of r²SCAN+rVV10's value. RPBE, without dispersion, has the same sign as r²SCAN+rVV10.", "zero_point_term_to_add_eV": {"r²SCAN+rVV10": -0.02}}, {"quantity": "reverse barrier", "definition": "The energy of the saddle less that of the path's end.", "eV": {"r²SCAN+rVV10": 0.32, "HSE06-D3(BJ)": 0.33, "rev-vdW-DF2": 0.32, "RPBE": 0.3, "ωB97M-V": 0.49}, "agreement": "The slab's 4 methods with dispersion span 0.17 eV, or 53% of r²SCAN+rVV10's value.", "zero_point_term_to_add_eV": {"r²SCAN+rVV10": -0.01}}, {"quantity": "largest rise", "definition": "Each method's own largest rise from one state to a later one, between the reactants and the products, among the states that it calculated. In r²SCAN+rVV10 it's from the path's start to the saddle.", "eV": {"r²SCAN+rVV10": 1.3, "HSE06-D3(BJ)": 1.31, "rev-vdW-DF2": 1.32, "RPBE": 1.55, "ωB97M-V": 1.57}, "agreement": "The slab's 4 methods with dispersion span 0.27 eV, or 21% of r²SCAN+rVV10's value.", "zero_point_term_to_add_eV": {"r²SCAN+rVV10": -0.05}}, {"quantity": "adsorption energy", "definition": "The energy of the path's start less that of the reactants apart. It's negative where the gas binds, before it reacts. Only places near the reacting sites were searched.", "eV": {"r²SCAN+rVV10": -0.3, "HSE06-D3(BJ)": -0.41, "rev-vdW-DF2": -0.25, "RPBE": 0.11, "ωB97M-V": -0.35}, "agreement": "The slab's 4 methods with dispersion agree on the sign, and span 0.16 eV, or 53% of r²SCAN+rVV10's value. RPBE, without dispersion, has the opposite sign to r²SCAN+rVV10.", "zero_point_term_to_add_eV": {"r²SCAN+rVV10": 0.03}}, {"quantity": "reaction energy", "definition": "The energy of the path's end less that of the reactants apart. It's negative where the step releases energy. The product is the minimum in which this path ends, and may not be the lowest.", "eV": {"r²SCAN+rVV10": 0.68, "HSE06-D3(BJ)": 0.57, "rev-vdW-DF2": 0.75, "RPBE": 1.25, "ωB97M-V": 0.73}, "agreement": "The slab's 4 methods with dispersion agree on the sign, and span 0.18 eV, or 26% of r²SCAN+rVV10's value. RPBE, without dispersion, has the same sign as r²SCAN+rVV10.", "zero_point_term_to_add_eV": {"r²SCAN+rVV10": -0.01}}, {"quantity": "reaction energy to the lowest product found", "definition": "The same equation's energy, to the lowest product of a separate search over sites and conformers, which a learned potential proposed and DFT relaxed. No path to that product was calculated. This case's series take this value. Its route or site, before it relaxed: SiH₃ goes to the Sb atom and H to the In atom. In it Sb4 is bonded to Si73, In7, In16 and In8; In8 is bonded to H74, Sb5, Sb20 and Sb4; Si73 is bonded to H77, H75, H76 and Sb4; H74 is bonded to In8.", "eV": {"r²SCAN+rVV10": -0.19, "HSE06-D3(BJ)": -0.37, "rev-vdW-DF2": -0.07, "RPBE": 0.35, "ωB97M-V": -0.28}, "agreement": "The slab's 4 methods with dispersion agree on the sign, and span 0.30 eV, or 158% of r²SCAN+rVV10's value. RPBE, without dispersion, has the opposite sign to r²SCAN+rVV10."}], "rate_constants": {"about": "log₁₀ of rates in s⁻¹ over one saddle at one site, by harmonic transition-state theory. Each takes its method's energies, and r²SCAN+rVV10's quantum vibrations of the atoms that the zero-point terms cover, with those under 50 cm⁻¹ raised to that. The spread is that of the methods with dispersion. It isn't the whole error, since tunnelling, other paths, anharmonic motion and the other atoms' entropy are left out. None is given where a barrier is too low for the theory, or from a molecule that the method binds by under 3kT. They haven't been checked against measurements, and aren't rates of growth or etching.", "tables": [{"of": "From the gas over the saddle. It's for a free site and an ideal gas at 1 Torr, and holds while adsorbed molecules mostly desorb again. None is given where they would mostly fill the site.", "rates": [{"celsius": 300, "log10_per_second": {"r²SCAN+rVV10": -6.0, "HSE06-D3(BJ)": -5.2, "rev-vdW-DF2": -6.6, "RPBE": -10.9, "ωB97M-V": -8.0}, "spread_in_decades": 2.8}, {"celsius": 400, "log10_per_second": {"r²SCAN+rVV10": -4.7, "HSE06-D3(BJ)": -3.9, "rev-vdW-DF2": -5.2, "RPBE": -8.8, "ωB97M-V": -6.3}, "spread_in_decades": 2.4}, {"celsius": 500, "log10_per_second": {"r²SCAN+rVV10": -3.7, "HSE06-D3(BJ)": -3.0, "rev-vdW-DF2": -4.1, "RPBE": -7.3, "ωB97M-V": -5.1}, "spread_in_decades": 2.1}]}, {"of": "From the path's start over the saddle. The molecule can desorb instead, so this doesn't rank gases by how readily they react.", "rates": [{"celsius": 300, "log10_per_second": {"r²SCAN+rVV10": 0.7, "HSE06-D3(BJ)": 0.6, "rev-vdW-DF2": 0.6, "RPBE": null, "ωB97M-V": -1.7}, "spread_in_decades": 2.4}, {"celsius": 400, "log10_per_second": {"r²SCAN+rVV10": 2.3, "HSE06-D3(BJ)": 2.2, "rev-vdW-DF2": 2.2, "RPBE": null, "ωB97M-V": 0.3}, "spread_in_decades": 2.0}, {"celsius": 500, "log10_per_second": {"r²SCAN+rVV10": 3.5, "HSE06-D3(BJ)": 3.4, "rev-vdW-DF2": 3.4, "RPBE": null, "ωB97M-V": 1.8}, "spread_in_decades": 1.7}]}, {"of": "Backwards from the path's end over the saddle.", "rates": [{"celsius": 300, "log10_per_second": {"r²SCAN+rVV10": 10.0, "HSE06-D3(BJ)": 9.9, "rev-vdW-DF2": 10.0, "RPBE": 10.2, "ωB97M-V": 8.5}, "spread_in_decades": 1.5}, {"celsius": 400, "log10_per_second": {"r²SCAN+rVV10": 10.4, "HSE06-D3(BJ)": 10.3, "rev-vdW-DF2": 10.4, "RPBE": 10.6, "ωB97M-V": 9.1}, "spread_in_decades": 1.3}, {"celsius": 500, "log10_per_second": {"r²SCAN+rVV10": 10.7, "HSE06-D3(BJ)": 10.7, "rev-vdW-DF2": 10.7, "RPBE": 10.8, "ωB97M-V": 9.6}, "spread_in_decades": 1.1}]}]}, "notes": ["Si73–H74 parted between intermediate 1 and the path's end, along a rough scan that rose by 0.01 eV at most and stayed below the highest saddle.", "Where two minima follow each other on the path, the saddle between them wasn't located. They can differ in conformation or in bonding."], "states": {"about": "All of these are r²SCAN+rVV10's, unless a key names another method. An atom's number is its place in the cell, and a bonded neighbour is any atom within about 1.3 times the sum of the covalent radii, which at a saddle can be a mere contact. Energies count from the surface before the step, with any arriving gas far away. An imaginary wavenumber is from DFT's curvature along a direction that the optimiser's model gave, so its size is a lower limit. Stiff vibrations are the harmonic ones above 1300 cm⁻¹, of the atoms around the reacting bonds alone. A slab's gap and edges are those of the whole thin slab at its k-points, surface states and underside included, so they aren't the material's own. Those points omit Γ, so they can overstate even the slab's gap, and serve only to compare states. Where a molecule has no bound empty level, its LUMO is a state of its box. The dipole is the whole cell's, and is positive where its positive end is on top.", "in_order": [{"state": "the surface before the step", "is": "a minimum", "bonded_neighbours_Å": {"Sb4": "In7 2.81, In8 2.81, In16 2.84", "In8": "Sb20 2.80, Sb5 2.81, Sb4 2.81"}, "bader_charges_e": {"Sb4": -0.42, "In8": 0.47}, "gap_eV": {"r²SCAN+rVV10": 1.45, "HSE06-D3(BJ)": 1.76}, "band_edges_from_the_vacuum_eV": {"r²SCAN+rVV10": {"highest_filled": -5.04, "lowest_empty": -3.59}, "HSE06-D3(BJ)": {"highest_filled": -5.16, "lowest_empty": -3.4}}, "dipole_e_Å": 0.25}, {"state": "the arriving gas", "is": "a molecule of SiH₄", "lengths_Å": {"Si73–H74": 1.48}, "stiff_vibrations_per_cm": [2237, 2242, 2243, 2244], "bonded_neighbours_Å": {"Si73": "H76 1.48, H75 1.48, H74 1.48, H77 1.48", "H74": "Si73 1.48"}, "bader_charges_e": {"Si73": 2.77, "H74": -0.69}, "homo_lumo_gap_eV": {"r²SCAN+rVV10": 8.81, "HSE06-D3(BJ)": 9.0}}, {"state": "the path's start", "is": "a minimum", "energy_eV": -0.3, "lengths_Å": {"Si73–Sb4": 4.09, "H74–In8": 2.5, "Si73–H74": 1.5}, "stiff_vibrations_per_cm": [2112, 2233, 2243, 2250], "bonded_neighbours_Å": {"Sb4": "In7 2.81, In8 2.82, In16 2.84", "In8": "Sb20 2.80, Sb4 2.82, Sb5 2.82", "Si73": "H75 1.48, H77 1.48, H76 1.48, H74 1.50", "H74": "Si73 1.50"}, "bader_charges_e": {"Sb4": -0.42, "In8": 0.51, "Si73": 2.75, "H74": -0.71, "sum over the atoms from the gas": -0.02}, "gap_eV": {"r²SCAN+rVV10": 1.46, "HSE06-D3(BJ)": 1.77}, "dipole_e_Å": 0.36}, {"state": "the saddle", "is": "a saddle", "energy_eV": 1.0, "lengths_Å": {"Si73–Sb4": 2.98, "H74–In8": 2.08, "Si73–H74": 1.59}, "angles_deg": {"H74–Si73–Sb4": 82, "Si73–H74–In8": 121}, "imaginary_wavenumber_per_cm": 223, "stiff_vibrations_per_cm": [1540, 1562, 2157, 2222], "bonded_neighbours_Å": {"Sb4": "In16 2.82, In7 2.86, In8 2.86, Si73 2.98", "In8": "H74 2.08, Sb20 2.81, Sb5 2.82, Sb4 2.86, Si73 3.21", "Si73": "H76 1.48, H77 1.49, H75 1.59, H74 1.59, Sb4 2.98, In8 3.21, In7 3.21", "H74": "Si73 1.59, In8 2.08"}, "bader_charges_e": {"Sb4": -0.54, "In8": 0.56, "Si73": 2.47, "H74": -0.68, "sum over the atoms from the gas": -0.22}, "gap_eV": {"r²SCAN+rVV10": 1.29, "HSE06-D3(BJ)": 1.6}, "dipole_e_Å": 0.26, "other_bonds_since_the_reactants": "In7–Si73 and In7–H75 formed"}, {"state": "intermediate 1", "is": "a minimum", "energy_eV": 0.74, "lengths_Å": {"Si73–Sb4": 2.62, "H74–In8": 1.93, "Si73–H74": 1.73}, "other_bonds_since_the_reactants": "In7–Si73, In7–H75 and In8–Si73 formed"}, {"state": "the path's end", "is": "a minimum", "energy_eV": 0.68, "lengths_Å": {"Si73–Sb4": 2.6, "H74–In8": 1.75, "Si73–H74": 2.83}, "stiff_vibrations_per_cm": [1675, 1966, 2217, 2247], "bonded_neighbours_Å": {"Sb4": "Si73 2.60, In16 2.94, In7 2.99, In8 3.03", "In8": "H74 1.75, Sb5 2.80, Sb20 2.85, Sb4 3.03", "Si73": "H77 1.48, H76 1.48, H75 1.52, Sb4 2.60, In7 2.96", "H74": "In8 1.75"}, "bader_charges_e": {"Sb4": -0.48, "In8": 0.65, "Si73": 2.08, "H74": -0.37, "sum over the atoms from the gas": -0.34}, "gap_eV": {"r²SCAN+rVV10": 1.35, "HSE06-D3(BJ)": 1.66}, "dipole_e_Å": 0.2, "other_bonds_since_the_reactants": "In7–Si73 formed"}]}, "structures": {"about": "Positions in Å of the reacting groups and the atoms that hold them, with the vacuum along +z. The slab is periodic in its plane, so two bonded atoms may be printed a cell apart. The minima and saddles are r²SCAN+rVV10's.", "the path's start": "Sb4 2.31 4.53 16.92; Sb5 6.92 4.56 16.93; In7 0.01 5.92 16.11; In8 4.61 5.97 16.14; In16 2.31 3.19 14.42; Sb20 4.62 8.06 14.29; Si73 3.42 7.83 19.06; H74 4.27 7.78 17.82; H75 2.00 7.87 18.67; H76 3.70 6.60 19.85; H77 3.81 9.04 19.83", "the saddle": "Sb4 2.31 4.34 16.79; Sb5 6.93 4.50 16.97; In7 -0.01 5.92 16.19; In8 4.62 5.92 16.19; In16 2.31 3.13 14.25; Sb20 4.58 8.05 14.35; Si73 2.31 7.01 18.14; H74 3.88 6.87 17.89; H75 0.74 6.87 17.89; H76 2.31 6.67 19.58; H77 2.31 8.46 17.80", "the path's end": "Sb4 2.33 4.53 16.97; Sb5 6.99 4.40 16.95; In7 -0.19 5.80 16.01; In8 4.85 6.20 16.67; In16 2.30 3.32 14.29; Sb20 4.62 7.93 14.41; Si73 1.82 6.91 17.87; H74 4.63 7.22 18.07; H75 0.31 7.11 17.90; H76 2.24 6.88 19.29; H77 2.34 8.08 17.12"}, "run_times": ["relaxations with the learned potential PET-MAD and D3(BJ) (72 atoms): 26 s on 8 vCPUs (AMD EPYC).", "search for the step's paths with the learned potential PET-MAD and D3(BJ) (77 atoms): 1,359 s on 16 vCPUs (AMD EPYC).", "r²SCAN+rVV10 relaxation in our DFT code, with the learned potential PET-MAD choosing the steps, 7 runs (72 to 77 atoms): 70 to 495 s each on 16 vCPUs (AMD EPYC, Intel Xeon).", "r²SCAN+rVV10 single point in our DFT code, with a search for lower electronic states, 11 runs (72 to 77 atoms): 200 to 577 s each on 16 vCPUs (AMD EPYC, AMD EPYC 9755, Intel Xeon).", "r²SCAN+rVV10 relaxation of a molecule in our DFT code, with the learned potential PET-MAD choosing the steps (5 atoms): 19 s on 8 vCPUs (AMD EPYC).", "r²SCAN+rVV10 single point of a molecule in our DFT code, with a search for lower electronic states (5 atoms): 20 s on 8 vCPUs (AMD EPYC).", "r²SCAN+rVV10 search for saddles and their ends in our DFT code, with the learned potential PET-MAD choosing the steps (77 atoms): 3,167 s on 16 vCPUs (Intel Xeon).", "rev-vdW-DF2 single point of a molecule in our DFT code, with a search for lower electronic states (5 atoms): 10 s on 8 vCPUs (AMD EPYC).", "RPBE single point of a molecule in our DFT code, with a search for lower electronic states (5 atoms): 6 s on 8 vCPUs (AMD EPYC).", "HSE06-D3(BJ) single point of a molecule in our DFT code, with a search for lower electronic states (5 atoms): 15 s on 8 vCPUs (AMD EPYC).", "ωB97M-V single point of a molecule in our DFT code, with a search for lower electronic states (5 atoms): 37 s on 8 vCPUs (AMD EPYC).", "rev-vdW-DF2 single point in our DFT code, with a search for lower electronic states, 2 runs (72 to 77 atoms): 136 s each on 16 vCPUs (AMD EPYC, Intel Xeon).", "RPBE single point in our DFT code, with a search for lower electronic states, 2 runs (72 to 77 atoms): 78 to 87 s each on 16 vCPUs (AMD EPYC).", "HSE06-D3(BJ) single point in our DFT code, with a search for lower electronic states, 2 runs (72 to 77 atoms): 30 to 42 s each on one H100.", "ωB97M-V single point in our DFT code, with a search for lower electronic states, 2 runs (72 to 77 atoms): 103 to 106 s each on one H100.", "rev-vdW-DF2 single points on 3 structures in our DFT code, with a search for lower electronic states (77 atoms): 841 s on 16 vCPUs (Intel Xeon).", "RPBE single points on 3 structures in our DFT code, with a search for lower electronic states (77 atoms): 451 s on 16 vCPUs (Intel Xeon 6975P-C).", "HSE06-D3(BJ) single points on 3 structures in our DFT code, with a search for lower electronic states (77 atoms): 124 s on one H100.", "ωB97M-V single points on 3 structures in our DFT code, with a search for lower electronic states (77 atoms): 303 s on one H100.", "r²SCAN+rVV10 force constants by finite differences in our DFT code, 4 runs (72 to 77 atoms): 826 to 2,800 s each on 16 vCPUs (AMD EPYC, AMD EPYC 9755).", "r²SCAN+rVV10 force constants by finite differences in our DFT code (5 atoms): 48 s on 8 vCPUs (AMD EPYC).", "search for the lowest product with the learned potential PET-MAD and D3(BJ) (77 atoms): 223 s on 16 vCPUs (Intel Xeon)."]}